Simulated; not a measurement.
{"formula": "BaSb2O6", "space_group": "P-31m", "property": "Seebeck coefficient against doping and temperature", "of": {"carriers": "holes"}, "method": {"name": "Boltzmann equation at a constant relaxation time, on r²SCAN's bands with spin–orbit coupling", "program": "The DFT code and BoltzTraP2 26.3.1"}, "notes": ["BoltzTraP2 interpolated the bands from 67 k-points that symmetry leaves distinct, and misses further points near the edges by about 3 meV.", "Each mass is that of one parabolic band with as many holes and the same conductivity or Seebeck coefficient.", "The values without an axis are for grains of all orientations side by side.", "While one sign of carrier conducts, the coefficient depends on how the relaxation time changes with energy, and not on its length. The second set of values has scattering in proportion to the density of states, which in doped crystals missed measurements by more, nearly always falling short, and sometimes had the wrong sign.", "Doping only moves the Fermi level in the static crystal's bands, which is crude at 10²¹ per cm³. Phonon drag and polarons are left out, and whether the crystal can be so doped or so heated isn't calculated.", "The remaining notes are on the crystal's structure and ground state.", "The gap in r²SCAN is typically 20 to 30% too narrow, by our tests."], "caution": "Some of these results are doubtful; see the notes after them.", "values": {"net_doping_per_cm3": [1e+18, 1e+19, 1e+20, 1e+21], "seebeck_coefficient_microvolt_per_K": {"300 K": [805, 607, 409, 210], "600 K": [858, 660, 462, 263], "900 K": [896, 697, 499, 301]}, "seebeck_coefficient_with_scattering_by_density_of_states_microvolt_per_K": {"300 K": [782, 584, 386, 190], "600 K": [839, 641, 443, 244], "900 K": [883, 684, 486, 289]}, "seebeck_coefficient_by_axis_microvolt_per_K": {"a": {"300 K": [807, 609, 410, 211], "600 K": [859, 661, 463, 264], "900 K": [899, 700, 502, 304]}, "c": {"300 K": [803, 605, 406, 209], "600 K": [857, 658, 460, 261], "900 K": [891, 693, 494, 296]}}, "conductivity_over_relaxation_time_1e18_per_ohm_m_s": {"300 K": [0.0066, 0.066, 0.66, 6.3], "600 K": [0.0046, 0.046, 0.46, 4.4], "900 K": [0.0035, 0.035, 0.35, 3.4]}, "conductivity_over_relaxation_time_by_axis_1e18_per_ohm_m_s": {"a": {"300 K": [0.0055, 0.055, 0.55, 5.3], "600 K": [0.0039, 0.039, 0.39, 3.7], "900 K": [0.003, 0.029, 0.29, 2.9]}, "c": {"300 K": [0.0088, 0.088, 0.88, 8.4], "600 K": [0.0061, 0.061, 0.61, 5.8], "900 K": [0.0045, 0.045, 0.45, 4.4]}}, "fermi_level_below_the_valence_band_top_eV": {"300 K": [-0.19, -0.13, -0.07, -0.01], "600 K": [-0.43, -0.31, -0.19, -0.07], "900 K": [-0.68, -0.51, -0.33, -0.14]}, "conductivity_mass_in_electron_masses": {"300 K": [4.3, 4.3, 4.3, 4.5], "600 K": [6.1, 6.1, 6.1, 6.4], "900 K": [8.1, 8.1, 8.1, 8.4]}, "seebeck_mass_in_electron_masses": {"300 K": [11, 11, 11, 10], "600 K": [8.4, 8.4, 8.4, 8.1], "900 K": [7.5, 7.5, 7.5, 7.4]}, "highest_power_factor_over_relaxation_time_1e10_W_per_m_K2_s": {"300 K": 28, "600 K": 31, "900 K": 30}, "doping_at_that_power_factor_per_cm3": {"300 K": 1e+21, "600 K": 1e+21, "900 K": 1e+21}, "seebeck_coefficient_at_that_power_factor_microvolt_per_K": {"300 K": 210, "600 K": 263, "900 K": 301}, "gap_of_these_bands_eV": 3.79}, "structure": {"cell": {"a": 5.323, "c": 5.808}, "sites": [["Ba", "1a", 0, 0, 0], ["Sb", "2d", "1/3", "2/3", 0.5], ["O", "6k", 0.3851, 0, 0.6928]], "relaxed_in": "r²SCAN", "starting_structure": "a measured one from the Crystallography Open Database"}, "ground_state": {"method": "r²SCAN", "program": "dft", "energy_above_hull_meV_per_atom": 0, "magnetic_order": "none"}, "notes_on_the_results": {"notes": ["The bands have a gap of 3.79 eV, against a gap of 3.79 eV without spin–orbit coupling.", "Within 0.3 eV of their top, the valence bands have maxima at a point near k = (0.33, −0.17, 0.19) (2 valleys), at a point near k = (0.15, 0.15, 0.11) (6 valleys, 0.09 eV lower), at L (3 valleys, 0.14 eV lower), at a point near k = (0.29, 0, 0) (one valley, 0.17 eV lower) and further off at other points. Here k is in the reciprocal axes of the conventional cell. Valleys with a barrier of under 15 meV between them count as one.", "The highest power factor is sought among the dopings of 10¹⁷ to 10²¹ per cm³ that give the coefficient the carriers' own sign, and leave the Fermi level within 0.5 eV of the gap. At 300, 600 and 900 K it is still rising at one of those limits.", "The remaining notes are on the crystal's structure and ground state.", "Learned potentials relaxed some other structures of this formula and put them higher, and DFT didn't calculate them, so one may still be lower."], "on_the_method": {"known_error": "In our only tests with gaps over 1 eV in r²SCAN, on three oxides and TiCoSb, whose gaps reach 2.2 eV, it fell short of all 14 measured coefficients, typically by a third."}}, "run_times": {"this_property": ["r²SCAN+SOC single point with band energies, 2 runs (9 atoms, 81 k-points): 11 s (bands at 57 k-points) and 14 s (bands at 44 k-points) on 16 vCPUs.", "r²SCAN+SOC single point with band energies (9 atoms, 81 k-points, bands at 6 k-points): 12 s on 4 vCPUs (AMD EPYC).", "BoltzTraP2, band interpolation and Boltzmann transport (9 atoms, 12 bands, 67 irreducible k-points): 8 s on 4 vCPUs (Intel Xeon).", "BoltzTraP2, band interpolation and search for valleys (9 atoms, 12 bands, 67 irreducible k-points): 3 s on 4 vCPUs (Intel Xeon).", "Together these used 8.2 vCPU-minutes."]}}